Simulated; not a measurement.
{"formula": "HgBeS2", "space_group": "Pna2_1", "property": "point defect", "of": {"defect": "F on S's site", "site": ["S", "4a", 0.1122, 0.1553, 0.5956]}, "method": {"name": "HSE06 supercell at one k-point, with the atoms held where r²SCAN left them after a search in PBEsol, and corrected for its size", "program": "VASP 6.6.1, with our DFT code for the band gap and the permittivities, and pydefect 0.10.1 for the correction"}, "notes": ["Only the nearest neighbours are listed, so longer bonds may be left out.", "The remaining notes are on the crystal's structure and ground state.", "The gap in r²SCAN is typically 20 to 30% too narrow, by our tests."], "caution": "Some of these results are doubtful; see the notes after them.", "structure": {"cell": {"a": 6.446, "b": 7.65, "c": 6.249}, "sites": [["Hg", "4a", 0.0867, 0.1249, 0], ["Be", "4a", 0.0701, 0.6254, 0.0065], ["S", "4a", 0.0507, 0.5936, 0.6683], ["S", "4a", 0.1122, 0.1553, 0.5956]], "relaxed_in": "r²SCAN", "starting_structure": "a calculated one from the Alexandria database"}, "values": {"host_band_gap_eV": 2.58, "stable_charges": [1, -1], "transition_levels": [{"charges": "+1/-1", "above_valence_band_eV": 1.8, "below_conduction_band_eV": 0.78}]}, "ground_state": {"method": "r²SCAN", "program": "our DFT code", "energy_above_hull_meV_per_atom": 44, "magnetic_order": "none"}, "notes_on_the_results": {"notes": ["Charges from +1 to −3 were calculated, in a supercell of 64 atoms whose images lie 11.8 Å apart. There, at one mean-value k-point, away from Γ, VASP relaxed 20 defect structures with PBEsol, and then, with r²SCAN, the best at each charge that the defect held. A relaxation stops, often at its first step in the second functional, once it is predicted to gain under 4 meV more in the first or 8 meV in the second, and that gain is counted. One that runs out of steps may have up to 50 meV left. The size correction (after Kumagai and Oba) uses a static permittivity of 12.7 to 13.5 by axis. Of two sites it is on the one that is lowest at a charge of +1, by 0.03 eV in PBEsol. Its other charges were started only there, and on another site its levels may differ.", "VASP then ran HSE06 on five of the defect's structures and on the perfect cell, with the atoms held. Those are the states that were stable in r²SCAN or might become so, and the hybrid hasn't tested any other charge. The valence-band top is the perfect cell's highest level, moved by r²SCAN's step from its k-point to the true top, and the gap of 2.6 eV is HSE06's by our DFT code. These values leave out spin–orbit coupling, which hardly changes the ground state's gap.", "As the Fermi level rises through the gap, the defect's charge goes from +1 to −1. (+1/−1) lies 1.80 eV above the valence-band top and 0.78 eV below the conduction-band bottom. It takes more than one electron at once (negative U), and there the charge 0 lies 0.44 eV higher.", "Counting from the valence-band top, the study from r²SCAN's energies, in the same gap, has (+1/−1) at 1.65 eV.", "At a charge of +1, it has 2 Be at 1.65 Å, where S had 2 Be at 2.13 Å and 2 Hg at 2.56 Å (of which 2 Hg are now 3.47 to 3.62 Å away), and lies 0.6 Å off the site. At a charge of −1, it has 2 Be at 1.63 Å, where S had 2 Be at 2.13 Å and 2 Hg at 2.56 Å (of which 2 Hg are now 2.95 Å away), and lies 1.1 Å off the site.", "HSE06 often makes so wide a gap too narrow, by a few tenths of an eV or, in the widest, by over 2 eV, so levels may lie further from one edge or both than is given, and one just inside the true gap may be missed."], "on_the_method": {"known_error": "Twenty donors' levels were 0.13 eV from measured ones on average, but the eight deeper than 0.1 eV were 0.3 off and the worst 1.2."}}, "run_times": {"this_property": ["Our DFT code, r²SCAN single point (16 atoms, 36 k-points): 13 s on 4 vCPUs (AMD EPYC).", "Our DFT code, HSE06 single point (16 atoms, 36 k-points): 59 s on 16 vCPUs (AMD EPYC).", "Our DFT code, r²SCAN single point with band energies (16 atoms, 64 k-points, bands at 4 k-points): 16 s on 4 vCPUs (AMD EPYC).", "Our DFT code, r²SCAN DFPT Γ-point phonons, permittivity and Born charges with their ground state (16 atoms, 54 k-points, further k-points of its own for the field's response): 54 s on 16 vCPUs (AMD EPYC).", "pydefect, finite-size charge corrections, 30 runs: 2 to 4 s each on 4 vCPUs, summing to 66 s.", "Its runs, timed or not, include those on the perfect crystal, and the semilocal search for the defect's structures."]}}